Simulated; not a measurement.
{"formula": "CuSn4", "space_group": "P4/mmm", "property": "orbital make-up of the electronic states", "method": {"name": "r²SCAN, with Löwdin's projections of the states", "program": "our DFT code", "known_error": "In our tests on 61 crystals, our DFT code and VASP agreed within 0.05 eV on a centre and 1 point on a share nine times in ten, but another choice of orbitals often changes a share by 10 to 60% of itself, and typically moves a centre by 0.1 eV, or by 0.3 for an early metal's d and 0.7 for a metal's p."}, "notes": ["Our DFT code projects the states on free atoms' orbitals, made orthogonal by Löwdin's method, and our own script averages over energy, so counts and shares are approximate.", "A shell's centre is the mean energy of the middle 80% of its filled states, over all its element's atoms, and its marks are the means around their 10% and 90% points. Its count includes its share of the bonds, so a formally empty shell has one too.", "Energies are from the Fermi level, and states are counted down to −12 eV, or −17 for Sn 5s and Sn 5p. A shell may have gaps between its marks, so its centre is a mean and needn't be a level. Weight in a distant band can pull a mark far out, and the centre too.", "Densities of states are of both spins, and are converged to about 5%, except beside narrow peaks and in dips. Those at the Fermi level are averaged over about 0.1 eV, so beside a steep edge they take in its tail.", "The rest of the states lies in shells that aren't named, such as most elements' outer s, or in no orbital, as between the atoms. Most metals' empty p shells aren't projected on, so their neighbours' counts and shares take in part of that weight.", "These states are calculated without spin–orbit coupling, which would split Sn 5p.", "The remaining notes are on the crystal's structure and ground state.", "r²SCAN puts grey tin, the reference for Sn, about 0.1 eV per atom too far below white tin, the metal (against the real difference in Mehl et al., arXiv:2010.07168). So a metal's formation energy can be about 0.1 eV too high for each Sn atom, as our fit to measured intermetallics also finds, with a wide scatter. That changes its energy above the hull only where elemental Sn is a competing phase."], "values": {"filled_shells": {"Cu 3d": {"electrons_per_atom": 9.7, "centre_eV": -3.67, "lower_mark_eV": -4.5, "upper_mark_eV": -2.7}, "Sn 5s": {"electrons_per_atom": 1.5, "centre_eV": -7.14, "lower_mark_eV": -10.1, "upper_mark_eV": -2.0}, "Sn 5p": {"electrons_per_atom": 2.5, "centre_eV": -3.35, "lower_mark_eV": -8.2, "upper_mark_eV": -0.6}}, "states_at_the_fermi_level_per_eV_per_atom": 0.48, "mean_states_per_eV_per_atom_in_ranges_from_the_fermi_level": {"−1.5 to 0 eV": 0.44, "−0.3 to 0 eV": 0.49, "0 to 0.3 eV": 0.51, "0 to 1.5 eV": 0.43}, "shares_at_the_fermi_level_percent": {"Sn 5p": 72, "Sn 5s": 17, "Cu 3d": 6, "the rest": 5}, "states_at_the_fermi_level_per_eV_per_atom_of_its_element": {"Cu 3d": 0.15, "Sn 5s": 0.1, "Sn 5p": 0.44}}, "structure": {"cell": {"a": 4.418, "c": 6.374}, "sites": [["Cu", "1a", 0, 0, 0], ["Sn", "4i", 0, 0.5, 0.2618]], "relaxed_in": "r²SCAN", "starting_structure": "a calculated one from the Alexandria database"}, "ground_state": {"method": "r²SCAN", "program": "our DFT code", "energy_above_hull_meV_per_atom": 129, "magnetic_order": "none"}, "notes_on_the_results": {"notes": ["Within 1.5 eV of the Fermi level the density of states, per eV and atom and averaged over about 0.1 eV, is highest (0.52) at −1.35 eV. Within 1.5 eV of the Fermi level it is lowest (0.30) at the upper end of that range.", "The remaining notes are on the crystal's structure and ground state.", "The crystal's relaxation began in space group P4/nbm with 10 atoms in the primitive cell, and ended within 0.03 Å of the higher symmetry of space group P4/mmm."]}, "run_times": {"this_property": ["Our DFT code, r²SCAN single point with density of states (5 atoms, 384 k-points, 2,475-point k-mesh for the density of states): 71 s on 4 vCPUs (Intel Xeon)."]}}